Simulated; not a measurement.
{"material": "amorphous InGaZnO₄", "defect": "Zn in place of Ga", "method": "These results are calculated by density functional theory, in the hybrid HSE06 unless a key names another functional. The film is modelled by 6 periodic cells, with no surface, which were chosen from 8 for a low energy and a wide gap. First the learned potential PET-MAD-S 1.6 quenched them from the melt at about 60 K/ps, with springs to keep hot anions from pairing. r²SCAN then aged each by keeping whichever of over 100 local disturbances lowered it, and r²SCAN+rVV10 relaxed it to zero stress. Plain r²SCAN then relaxed its atoms once more. Each site is a random Ga atom of a cell. The film only relaxes about the defect, and isn't melted or annealed with it, so an impurity that was there during growth may be bonded otherwise. Our plane-wave PAW DFT code relaxed each charge at fixed volume and spin, first in r²SCAN (500 eV) from distorted starts and from the neighbouring charges' structures, and then in HSE06 (450 eV) from the best of those, at the k-point (¼, ¼, ¼), with Γ too for the band edges. Spin–orbit coupling and zero-point motion are left out. Charged cells have Kumagai and Oba's correction, and vertical levels that of Gake et al., both in our own code, with the film's dielectric constants from perturbation theory in r²SCAN, at Γ in one to three of its cells.", "known_error": "In our tests, mostly on vacancies, H and main-group guests in oxides and nitrides, a site's thermodynamic level in HSE06 moved by 0.05 eV in VASP at the same structures (root mean square), by 0.2 in a cell four times as large, and by 0.2 with 60% more starts, which moved a mean of six sites by 0.1. Most hardly moved, and a few by 1 eV or more. Those starts moved HSE06's vertical levels by 0.4 eV, and formation energies in both HSE06 and r²SCAN by 0.2, apart from two sites in Si₃N₄. Where we compared them, HSE06's gaps of such cells lay from about 1.5 eV under measured ones (SiO₂ and AlN) to about 1 over (Nb₂O₅), so whether a level near an edge is in a real film's gap isn't settled.", "check_against_measurements": "In HSE06, eleven vertical levels in amorphous oxides were 0.9 eV from measured absorption, photoemission and detrapping energies (root mean square), which misses our bar of 0.6, though an absorption also has the attraction that these leave out. The error in a change was 1.2 eV, against 2.1 for predicting none. HSE06's thermodynamic levels in two silicate glasses failed against redox potentials in melts: under 80% of pairs were in order, and changes were worse than predicting none. A melt compensates each charge and these cells don't, and the errors follow the defect's charge, by about 1 eV for each unit.", "definitions": "A level is the Fermi level at which two relaxed charges are equal in energy, whatever barrier lies between them. A vertical level keeps the atoms of its first charge, and has no attraction between electron and hole. Each method's edges are its own highest filled and lowest empty levels of the same cell with nothing added. They can be tail states, and they and the film's own traps can lie on the miscoordinated atoms that a fast quench leaves. U is the level at which a charge gains an electron less that at which it loses one. It is given only at sites where every carrier is on or beside the defect, and the spin on the Zn changes in both steps with no bond between anions made or broken, so its mean needn't be the difference of the mean levels. A carrier counts as spread if under about half of it lies in a sphere of 15 atoms' volume. So small a cell can't hold a shallow, hydrogen-like state. A state with no unpaired electron is spin-restricted. Each method has its own state of each charge, which is the lowest that it found, except that one with a spread carrier has to be 0.7 eV lower to count, and one with a carrier trapped elsewhere 0.5 eV. Charges that weren't tried can be lower, as the film itself can trap further carriers. A bond is any contact within 0.45 Å of the covalent radii's sum that no third atom bridges at over 80°. Formation energies have the Fermi level at the method's own valence edge, and exchange atoms with hcp Zn and α-Ga. They leave out what the glass itself gained, where undoing the defect shows a gain. If the Zn held all the change, its formal valence would be the charge plus 3.", "charges_tried": ["0", "−1"], "sites": 6, "levels": [{"charges": "0/−1", "above_valence_edge_in_hse06_ev": {"mean": 0.77, "standard_deviation": 0.14, "sites": 6}, "below_conduction_edge_in_hse06_ev": {"mean": 1.92, "standard_deviation": 0.08, "sites": 6}, "above_valence_edge_by_site_in_hse06_ev": [0.9, 0.75, 0.89, 0.78, 0.52, 0.79], "above_valence_edge_in_r2scan_ev": {"mean": 0.26, "standard_deviation": 0.24, "sites": 6}, "notes_on_hse06": ["At all 6 sites the spin changes on the atoms beside the Zn, and hardly on the Zn itself."]}], "vertical_levels": [{"from_charge": "0", "to_charge": "−1", "above_valence_edge_in_hse06_ev": {"mean": 2.12, "standard_deviation": 0.29, "sites": 6}, "below_conduction_edge_in_hse06_ev": {"mean": 0.57, "standard_deviation": 0.35, "sites": 6}, "above_valence_edge_by_site_in_hse06_ev": [2.05, 2.15, 2.42, 1.58, 2.24, 2.28]}, {"from_charge": "−1", "to_charge": "0", "above_valence_edge_in_hse06_ev": {"mean": 0.1, "standard_deviation": 0.04, "sites": 3}, "below_conduction_edge_in_hse06_ev": {"mean": 2.67, "standard_deviation": 0.04, "sites": 3}, "above_valence_edge_by_site_in_hse06_ev": [0.14, null, null, 0.1, null, 0.07], "notes_on_hse06": ["At 3 of the 6 sites there is no value, as a carrier lay away from the defect, the orbital nearest the gap wasn't the defect's, the changed state wasn't found on it, or a calculation failed. The mean leaves such sites out."]}], "states_in_hse06": [{"charge": "0", "sites_by_where_its_carriers_lie": {"on or beside the defect": 6}, "sites_where_it_is_the_lowest_of_the_charges_tried_somewhere_in_the_gap": 6, "sites_by_unpaired_electrons": {"1": 6}, "sites_by_element_with_most_spin": {"O": 6}, "spin_on_the_added_Zn_where_the_state_has_unpaired_electrons": {"mean": 0.02, "standard_deviation": 0.05, "sites": 6}, "bonds_of_the_added_Zn": {"O": {"mean_number": 4.3, "mean_length_angstrom": 1.99}}, "formation_energy_in_r2scan_ev": {"mean": 2.84, "standard_deviation": 0.11, "sites": 6}}, {"charge": "−1", "sites_where_it_is_the_lowest_of_the_charges_tried_somewhere_in_the_gap": 6, "sites_by_unpaired_electrons": {"0": 6}, "bonds_of_the_added_Zn": {"O": {"mean_number": 4.3, "mean_length_angstrom": 2.0}}, "formation_energy_in_r2scan_ev": {"mean": 3.1, "standard_deviation": 0.19, "sites": 6}}], "film": {"cells": 6, "atoms_in_a_cell": {"Ga": 15, "In": 15, "O": 60, "Zn": 15}, "atoms_of_all_its_cells_by_number_of_bonds_in_r2scan": {"Ga": {"4": 48, "5": 37, "6": 5}, "In": {"5": 43, "6": 47}, "O": {"2": 1, "3": 147, "4": 210, "5": 2}, "Zn": {"3": 1, "4": 60, "5": 28, "6": 1}}, "density_in_r2scan_rvv10_g_per_cm3": 6.09, "static_dielectric_constant_in_r2scan": 12.78, "electronic_dielectric_constant_in_r2scan": 4.14, "gap_in_hse06_ev": 2.69, "gap_in_r2scan_ev": 1.5, "cells_found_to_trap_one_hole_stably_with_nothing_added_in_hse06": "6 of 6", "level_of_that_hole_above_valence_edge_in_hse06_ev": {"mean": 0.62, "standard_deviation": 0.11, "sites": 6}, "cells_found_to_trap_one_electron_stably_with_nothing_added_in_hse06": "0 of 6"}, "run_times": ["a batch of r²SCAN relaxations in our DFT code, 54 runs (105 atoms): 16 to 953 s each on 16 vCPUs (AMD EPYC).", "a batch of r²SCAN single points in our DFT code, 6 runs (105 atoms): 10 to 14 s each on 16 vCPUs (AMD EPYC).", "a batch of HSE06 relaxations in our DFT code, 27 runs (105 atoms): 80 to 2,138 s each on 16 vCPUs (AMD EPYC, Intel Xeon).", "a batch of HSE06 single points in our DFT code, 12 runs (105 atoms): 35 to 516 s each on 16 vCPUs (AMD EPYC)."]}